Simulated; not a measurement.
{"title": "HCl breaking the Ge–Ge back bond of (*Ge)₂GeCl₂, on Ge(100)-(2×1), with one Cl on each dimer atom (after 1 HCl)", "sort": "cleavage of a back bond", "process": "chemical etching, by neutral molecules or atoms in a vacuum, with no ions, light or solvent", "equation": "(*Ge)₂GeCl₂ + HCl(g) → (*Ge)GeCl₃ + *GeH", "notation": "A star marks an atom that is bound to the rest of the solid, a dot a dangling bond, and (g) one molecule or atom in the gas.", "surface": "Ge(100)-(2×1), with one Cl on each dimer atom. The surface had already been through (*Ge)₂(*GeCl)GeCl + HCl(g) → (*Ge)₂GeCl₂ + *GeHCl. Each earlier step gave the lowest such product that a search found, whatever its barrier.", "molecules": ["HCl, hydrogen chloride"], "series": [{"series": "A molecule breaks one of a surface atom's bonds (the etchant: HCl; the proton's relay: none; the atom's end groups: Cl₂; the atom's bonds to the solid: 2; the earlier steps: 1 × HCl; the kind of bond: one to the solid)", "what_changes": "the surface and its site, and where an atom has unlike bonds the one that breaks", "here": "Ge(100)-(2×1), with one Cl on each dimer atom; site 1; (*Ge)₂GeCl₂; bond to *Ge (a back bond)"}, {"series": "A molecule breaks one of a surface atom's bonds (the etchant: HCl; the proton's relay: none; the surface: Ge(100)-(2×1), with one Cl on each dimer atom; the site: 1; the atom's end groups at first: Cl; the kind of bond: one to the solid; the earlier steps' gas: HCl)", "what_changes": "the number of earlier steps on that atom, and where an atom has unlike bonds the one that breaks", "here": "1, (*Ge)₂GeCl₂, bond to *Ge (a back bond)"}, {"series": "A molecule breaks one of a surface atom's bonds (the etchant: HX; the proton's relay: none; the surface: Ge(100)-(2×1), with one X on each dimer atom; the site: 1; the bond: to *Ge (a back bond); the atom's end groups: X₂; the atom's bonds to the solid: 2; the earlier steps: 1 × HX)", "what_changes": "the halogen X", "here": "Cl"}], "method": {"slab": "The slab was cut from the bulk crystal, with 7 atomic layers and an H-capped back. The lowest 2 layers and their H are held. For this record DFT relaxed all but the 32 held atoms of the slab's 82 (Ge₅₆H₁₇Cl₉), in a periodic cell of 11.31 by 11.31 Å at 90° (1.28 nm²) that is 27.5 Å high.", "dft": "Plane-wave PAW DFT, with a cutoff of 510 eV (around which the plane waves fade out), a 2×2 mesh of k-points shifted from Γ by 0.5 and 0.5 of a step, Gaussian smearing of 0.01 eV and a dipole correction. Each gas is one molecule in a box, at the same cutoff. Structures were converged on r²SCAN+rVV10's own forces, to 0.03 eV/Å unless a doubt says otherwise, by our optimiser, in which a learned potential only chooses the next point. Each energy is then a single point with a search for lower electronic states, magnetic ones included. The values in HSE06-D3(BJ), rev-vdW-DF2 and RPBE are such single points on r²SCAN+rVV10's structures, and not those methods' own minima or saddles. RPBE has no dispersion term, so can put a state that dispersion binds, as it does a large adsorbed molecule, far too high.", "search": "Paths were searched with the potential PET-MAD (PET-MAD-S 1.6, learned from r²SCAN without spin), with D3(BJ) added. From 2 choices of reacting atoms it relaxed 96 poses with the bonds half made, tried to climb from 2 of them to saddles, and drove the bonds from 10 other starts, and found 12 paths, repeats included. 4 of the lowest paths were then tried in DFT. The record gives one that runs downhill from the gas if there is one, and otherwise the lowest, preferring those without side reactions. Each saddle has a negative curvature in DFT, and was followed down on both sides. A lower path, or another reaction altogether, may exist. Any barrier between the gas and the path's start wasn't searched for in DFT. Beside those counts, a second search from 22 new starts, with another learned potential, offered DFT two further paths. The path that is given came from it. The lowest product was also sought by a second search, from new starts. DFT also relaxed another form of the surface before the step, which was built by exchanging the places of unlike groups on one or two atoms.", "clusters": "A value “on a cluster” is the slab's in HSE06-D3(BJ), plus the named method's less HSE06-D3(BJ)'s on H13Cl3Ge6, which is cut from each structure around the reacting atoms, with H on its 12 cut bonds. A gas is its own cluster. Those runs are the DFT code's, all-electron and scalar-relativistic, with the functionals in x2c-TZVPPall with added diffuse functions, and with no counterpoise correction. Whatever the cluster leaves out, such as most of a molecule's binding by dispersion, stays the hybrid's. As a test of the cut, the change from r²SCAN+rVV10 to HSE06-D3(BJ) in the barrier differs by 0.03 eV between cluster and slab, or 2% of that value. The lower form of the surface has a cluster of its own, around its reacting atoms and any other changed bonds, which is cut from the surface before the step too. No test of that cut is given.", "zero_point_terms": "They are harmonic, from the vibrations of 10 atoms at and around the reacting bonds, with all the others held.", "warnings": "The optimiser's points go through the program's interface for dynamics, which can warn of a trajectory's energy whenever the search jumps to an unrelated structure. A real change of electronic state at a given structure shows against its single point, and is then listed as a doubt."}, "known_errors": ["Where 17 saddles from the same search were set against experiments, mostly for small molecules on silicon and metals, r²SCAN+rVV10's energy from the gas was off by 0.38 eV on average (70% of their mean size), and too low in 16. Against seven measured activation energies of eliminations from silanes, halodisilanes and germanes in the gas, r²SCAN+rVV10 with zero-point terms was off by 0.18 eV on average (8%), and missed our mark on the changes between like reactions (0.28 eV off, or about 100% of their mean size). On those molecules ωB97M-V (7%) and CCSD(T) (5%) met our marks. The highest step of one atom's removal didn't predict the measured activation energies of eight whole etches of Si and SiO₂, and missed our mark. Three of those, all by halogens or their atoms, had a stage for which no path to a stable product was found, and the other five were off by 0.8 eV on average (about 80%).", "In a random 44 steps with a whole barrier, a harder search from another seed moved that by a mean 0.04 eV (3%), and lowered no highest saddle by over 0.05 eV, but in two it found only a barrier 0.3 or 0.5 eV (5 or 48%) higher. Of eight with a partial or stray path, it lowered one by 1.05 eV (75% of those barriers' mean). Of 11 with no barrier, it gave a saddle in one. ", "Energies are electronic ones, extrapolated to no smearing, with no zero-point, thermal or entropy terms and no spin–orbit coupling. They hold for this slab and coverage, and the slab's size wasn't varied for this case.", "A surface that earlier steps prepared may not be in its lowest form. "], "doubts": ["Some of these results are doubtful; see the notes after them."], "reacting_bonds": {"mechanism_searched": "The reacting Ge atom gains Cl, and the Ge atom from which it parts gains H.", "site_and_mechanism": "directly", "bonds_to_form": ["Ge49–Cl83", "Ge42–H84"], "bonds_to_break": ["Cl83–H84", "Ge49–Ge42"]}, "outcome": "One saddle was found on the path.", "values": [{"quantity": "barrier", "definition": "The energy of the saddle less that of the adsorbed complex. The path itself starts 0.18 eV above the latter, and no barrier between those two was calculated.", "eV": {"r²SCAN+rVV10": 1.49, "HSE06-D3(BJ)": 1.65, "rev-vdW-DF2": 1.28, "RPBE": 1.72, "ωB97M-V on a cluster": 1.89}, "agreement": "The slab's 3 methods with dispersion span 0.37 eV, or 25% of r²SCAN+rVV10's value.", "zero_point_term_to_add_eV": {"r²SCAN+rVV10": -0.04}}, {"quantity": "saddle's energy from the gas", "definition": "The energy of the saddle less that of the reactants apart. It's negative where the saddle lies below the gas's level.", "eV": {"r²SCAN+rVV10": 1.3, "HSE06-D3(BJ)": 1.45, "rev-vdW-DF2": 1.11, "RPBE": 1.78, "ωB97M-V on a cluster": 1.71}, "agreement": "The slab's 3 methods with dispersion agree on the sign, and span 0.34 eV, or 26% of r²SCAN+rVV10's value. RPBE, without dispersion, has the same sign as r²SCAN+rVV10.", "zero_point_term_to_add_eV": {"r²SCAN+rVV10": -0.01}}, {"quantity": "reverse barrier", "definition": "The energy of the saddle less that of the path's end.", "eV": {"r²SCAN+rVV10": 1.49, "HSE06-D3(BJ)": 1.52, "rev-vdW-DF2": 1.19, "RPBE": 1.25, "ωB97M-V on a cluster": 1.85}, "agreement": "The slab's 3 methods with dispersion span 0.33 eV, or 22% of r²SCAN+rVV10's value.", "zero_point_term_to_add_eV": {"r²SCAN+rVV10": -0.07}}, {"quantity": "largest rise", "definition": "Each method's own largest rise from one state to a later one, between the reactants and the products, among the states that it calculated. In r²SCAN+rVV10 it's from the adsorbed complex to the saddle.", "eV": {"r²SCAN+rVV10": 1.49, "HSE06-D3(BJ)": 1.65, "rev-vdW-DF2": 1.28, "RPBE": 1.78, "ωB97M-V on a cluster": 1.89}, "agreement": "The slab's 3 methods with dispersion span 0.37 eV, or 25% of r²SCAN+rVV10's value.", "zero_point_term_to_add_eV": {"r²SCAN+rVV10": -0.04}}, {"quantity": "adsorption energy", "definition": "The energy of the adsorbed complex less that of the reactants apart. It's negative where the gas binds, before it reacts. Only places near the reacting sites were searched.", "eV": {"r²SCAN+rVV10": -0.19, "HSE06-D3(BJ)": -0.2, "rev-vdW-DF2": -0.17, "RPBE": 0.06, "ωB97M-V on a cluster": -0.18}, "agreement": "The slab's 3 methods with dispersion agree on the sign, and span 0.03 eV, or 16% of r²SCAN+rVV10's value. RPBE, without dispersion, has the opposite sign to r²SCAN+rVV10.", "zero_point_term_to_add_eV": {"r²SCAN+rVV10": 0.02}}, {"quantity": "reaction energy"}, {"quantity": "reaction energy, from a lower form of the surface"}], "rate_constants": {"about": "log₁₀ of rates in s⁻¹ over one saddle at one site, by harmonic transition-state theory. Each takes its method's energies, and r²SCAN+rVV10's quantum vibrations of the atoms that the zero-point terms cover, with those under 50 cm⁻¹ raised to that. The spread is that of the methods with dispersion. It isn't the whole error, since tunnelling, other paths, anharmonic motion and the other atoms' entropy are left out. None is given where a barrier is too low for the theory, or from a molecule that the method binds by under 3kT. They haven't been checked against measurements, and aren't rates of growth or etching.", "tables": [{"of": "From the gas over the saddle. It's for a free site and an ideal gas at 1 Torr, and holds while adsorbed molecules mostly desorb again. None is given where they would mostly fill the site.", "rates": [{"celsius": 25, "log10_per_second": {"r²SCAN+rVV10": -19.2, "HSE06-D3(BJ)": -21.6, "rev-vdW-DF2": -15.9, "RPBE": -27.2, "ωB97M-V on a cluster": -26.0}, "spread_in_decades": 10.1}, {"celsius": 250, "log10_per_second": {"r²SCAN+rVV10": -9.7, "HSE06-D3(BJ)": -11.2, "rev-vdW-DF2": -7.9, "RPBE": -14.3, "ωB97M-V on a cluster": -13.6}, "spread_in_decades": 5.7}, {"celsius": 600, "log10_per_second": {"r²SCAN+rVV10": -4.6, "HSE06-D3(BJ)": -5.5, "rev-vdW-DF2": -3.5, "RPBE": -7.4, "ωB97M-V on a cluster": -6.9}, "spread_in_decades": 3.4}]}, {"of": "From the adsorbed complex over the saddle. The molecule can desorb instead, so this doesn't rank gases by how readily they react.", "rates": [{"celsius": 25, "log10_per_second": {"r²SCAN+rVV10": -13.3, "HSE06-D3(BJ)": -15.9, "rev-vdW-DF2": -9.7, "RPBE": null, "ωB97M-V on a cluster": -19.9}, "spread_in_decades": 10.2}, {"celsius": 250, "log10_per_second": {"r²SCAN+rVV10": -2.8, "HSE06-D3(BJ)": -4.3, "rev-vdW-DF2": -0.8, "RPBE": null, "ωB97M-V on a cluster": -6.6}, "spread_in_decades": 5.8}]}, {"of": "Backwards from the path's end over the saddle.", "rates": [{"celsius": 25, "log10_per_second": {"r²SCAN+rVV10": -11.2, "HSE06-D3(BJ)": -11.6, "rev-vdW-DF2": -6.0, "RPBE": -7.1, "ωB97M-V on a cluster": -17.3}, "spread_in_decades": 11.3}, {"celsius": 250, "log10_per_second": {"r²SCAN+rVV10": -0.6, "HSE06-D3(BJ)": -0.9, "rev-vdW-DF2": 2.3, "RPBE": 1.7, "ωB97M-V on a cluster": -4.1}, "spread_in_decades": 6.4}, {"celsius": 600, "log10_per_second": {"r²SCAN+rVV10": 5.1, "HSE06-D3(BJ)": 4.9, "rev-vdW-DF2": 6.8, "RPBE": 6.4, "ωB97M-V on a cluster": 3.0}, "spread_in_decades": 3.8}]}]}, "notes": ["A separate search over sites and conformers found no product of this equation alone that lies more than 0.05 eV below this path's.", "HSE06-D3(BJ)'s values, and those on a cluster that build on them, are less sure, since the program warned of the saddle (dispersion reference change)."], "states": {"about": "All of these are r²SCAN+rVV10's, unless a key names another method. An atom's number is its place in the cell, and a bonded neighbour is any atom within about 1.3 times the sum of the covalent radii, which at a saddle can be a mere contact. Energies count from the surface before the step, with any arriving gas far away. An imaginary wavenumber is from DFT's curvature along a direction that the optimiser's model gave, so its size is a lower limit. Stiff vibrations are the harmonic ones above 1300 cm⁻¹, of the atoms around the reacting bonds alone. Bader's charges are left out where their basins were doubtful, and on a slab with covalent bonds between like atoms, where their signs can mislead. Löwdin's are on another scale, and are too positive by the electrons that their orbitals miss, as their mean shows. A slab's gap and edges are those of the whole thin slab at its k-points, surface states and underside included, so they aren't the material's own. Those points omit Γ, so they can overstate even the slab's gap, and serve only to compare states. Where a molecule has no bound empty level, its LUMO is a state of its box. The dipole is the whole cell's, and is positive where its positive end is on top.", "in_order": [{"state": "the surface before the step", "is": "a minimum", "lengths_Å": {"Ge49–Ge42": 2.46}, "bonded_neighbours_Å": {"Ge42": "Ge50 2.44, Ge37 2.46, Ge49 2.46, Ge34 2.48", "Ge49": "Cl81 2.16, Cl73 2.18, Ge42 2.46, Ge41 2.46"}, "loewdin_charges_e": {"Ge42": -0.01, "Ge49": 0.55, "mean of all atoms": 0.03}, "gap_eV": {"r²SCAN+rVV10": 1.32, "HSE06-D3(BJ)": 1.74}, "band_edges_from_the_vacuum_eV": {"r²SCAN+rVV10": {"highest_filled": -6.43, "lowest_empty": -5.11}, "HSE06-D3(BJ)": {"highest_filled": -6.69, "lowest_empty": -4.95}}, "dipole_e_Å": -1.15}, {"state": "the arriving gas", "is": "a molecule of HCl", "lengths_Å": {"Cl83–H84": 1.28}, "stiff_vibrations_per_cm": [2972], "bonded_neighbours_Å": {"Cl83": "H84 1.28", "H84": "Cl83 1.28"}, "loewdin_charges_e": {"Cl83": -0.19, "H84": 0.28, "mean of all atoms": 0.05}, "homo_lumo_gap_eV": {"r²SCAN+rVV10": 7.77, "HSE06-D3(BJ)": 8.29}}, {"state": "the adsorbed complex", "is": "a minimum off the path, the lowest that was found with the gas whole, which may lie at another site", "energy_eV": -0.19, "lengths_Å": {"Cl83–H84": 1.28, "H84–Cl73": 2.58, "Cl83–Cl80": 3.76}, "stiff_vibrations_per_cm": [2896], "bonded_neighbours_Å": {"Cl73": "Ge49 2.20", "Cl80": "Ge56 2.14", "Cl83": "H84 1.28", "H84": "Cl83 1.28"}, "loewdin_charges_e": {"Cl73": -0.24, "Cl80": -0.17, "Cl83": -0.2, "H84": 0.25, "mean of all atoms": 0.03}, "gap_eV": {"r²SCAN+rVV10": 1.32, "HSE06-D3(BJ)": 1.74}, "dipole_e_Å": -1.33}, {"state": "the path's start", "is": "a minimum", "energy_eV": -0.01, "lengths_Å": {"Ge49–Cl83": 3.41, "Ge42–H84": 3.66, "Cl83–H84": 1.3, "Ge49–Ge42": 2.5}}, {"state": "the saddle", "is": "a saddle", "energy_eV": 1.3, "lengths_Å": {"Ge49–Cl83": 2.51, "Ge42–H84": 2.07, "Cl83–H84": 1.37, "Ge49–Ge42": 3.35}, "angles_deg": {"H84–Cl83–Ge49": 79, "Ge42–Ge49–Cl83": 68, "Cl83–H84–Ge42": 152, "Ge49–Ge42–H84": 51}, "imaginary_wavenumber_per_cm": 233, "stiff_vibrations_per_cm": [1801], "bonded_neighbours_Å": {"Ge42": "Ge37 2.47, Ge34 2.48, Ge50 2.48", "Ge49": "Cl81 2.15, Cl73 2.16, Cl83 2.51, Ge41 2.50", "Cl83": "H84 1.37, Ge49 2.51", "H84": "Cl83 1.37"}, "loewdin_charges_e": {"Ge42": -0.22, "Ge49": 0.64, "Cl83": 0.02, "H84": 0.2, "mean of all atoms": 0.03}, "gap_eV": {"r²SCAN+rVV10": 0.67, "HSE06-D3(BJ)": 1.01}, "dipole_e_Å": -1.0}, {"state": "the path's end", "is": "a minimum", "energy_eV": -0.19, "lengths_Å": {"Ge49–Cl83": 2.16, "Ge42–H84": 1.53, "Cl83–H84": 2.73, "Ge49–Ge42": 3.97}, "stiff_vibrations_per_cm": [2099], "bonded_neighbours_Å": {"Ge42": "H84 1.53, Ge37 2.42, Ge34 2.43, Ge50 2.43", "Ge49": "Cl81 2.15, Cl73 2.15, Cl83 2.16, Ge41 2.49", "Cl83": "Ge49 2.16", "H84": "Ge42 1.53"}, "loewdin_charges_e": {"Ge42": 0.09, "Ge49": 0.74, "Cl83": -0.19, "H84": -0.05, "mean of all atoms": 0.03}, "gap_eV": {"r²SCAN+rVV10": 1.43, "HSE06-D3(BJ)": 1.85}, "dipole_e_Å": -1.14}]}, "structures": {"about": "Positions in Å of the reacting groups and the atoms that hold them, with the vacuum along +z. The minima and saddles are r²SCAN+rVV10's. The slab is periodic in its plane, so two bonded atoms may be printed a cell apart.", "the path's start": "Ge34 5.65 8.50 12.77; Ge37 8.41 5.66 12.58; Ge41 4.30 4.12 13.95; Ge42 7.05 7.03 14.20; Ge49 5.50 5.57 15.52; Ge50 9.09 7.92 15.28; Cl73 3.58 6.39 16.20; Cl81 6.22 4.98 17.46; Cl83 5.71 8.56 17.13; H84 6.96 8.83 17.38", "the saddle": "Ge34 5.73 8.43 12.72; Ge37 8.44 5.65 12.55; Ge41 4.15 4.08 14.02; Ge42 6.95 6.81 14.14; Ge49 4.74 5.28 16.13; Ge50 8.92 7.97 15.11; Cl73 2.72 5.62 16.84; Cl81 5.67 4.15 17.70; Cl83 5.47 7.50 17.06; H84 6.41 7.30 16.09", "the path's end": "Ge34 5.64 8.50 12.63; Ge37 8.53 5.65 12.41; Ge41 4.19 4.14 14.17; Ge42 7.14 7.02 13.84; Ge49 4.62 5.27 16.35; Ge50 8.92 7.97 15.20; Cl73 2.56 5.51 16.95; Cl81 5.55 4.00 17.80; Cl83 5.45 7.23 16.70; H84 6.30 5.91 14.47"}, "notes_on_the_results": {"doubts": ["The layer is crowded, with a Cl of the reacting atom 3.04 Å from another atom's, and the energies include that strain or its relief."]}, "run_times": ["search for the lowest product with the learned potential PET-MAD and D3(BJ), 2 runs (82 to 84 atoms): 166 to 189 s each on 16 vCPUs (AMD EPYC, Intel Xeon).", "r²SCAN+rVV10 relaxation, with the learned potential PET-MAD choosing the steps, 9 runs (80 to 84 atoms): 46 to 144 s each on 16 vCPUs (AMD EPYC, AMD EPYC 9755).", "r²SCAN+rVV10 single point, with a search for lower electronic states, 12 runs (80 to 84 atoms): 80 to 420 s each on 16 vCPUs (AMD EPYC, AMD EPYC 9755, Intel Xeon).", "r²SCAN+rVV10 relaxation of a molecule in the DFT code, with the learned potential PET-MAD choosing the steps (2 atoms): 11 s on 8 vCPUs (AMD EPYC).", "r²SCAN+rVV10 single point of a molecule in the DFT code, with a search for lower electronic states (2 atoms): 14 s on 8 vCPUs (AMD EPYC).", "relaxations with the learned potential PET-MAD and D3(BJ) (82 atoms): 178 s on 8 vCPUs (AMD EPYC).", "search for the step's paths with the learned potential PET-MAD and D3(BJ) (84 atoms): 503 s on 16 vCPUs (AMD EPYC).", "starts for a second search with the learned potential PET-MAD and D3(BJ) (84 atoms): 122 s on 8 vCPUs (Intel Xeon).", "searches for saddles and their ends with a learned potential, and not DFT (84 atoms): 7 s on one shared H100.", "single points on a second search's paths with the learned potential PET-MAD and D3(BJ) (84 atoms): 39 s on 4 vCPUs (Intel Xeon).", "r²SCAN+rVV10 search for saddles and their ends in the DFT code, with the learned potential PET-MAD choosing the steps (84 atoms): 868 s on 16 vCPUs (AMD EPYC).", "first guesses at the step's saddles with the learned potential PET-MAD and D3(BJ) (84 atoms): 144 s on 16 vCPUs (Intel Xeon).", "relaxations with a learned potential, and not DFT (84 atoms): 25 s on one shared H100.", "checks of the proposed structures with the learned potential PET-MAD and D3(BJ) (84 atoms): 14 s on 8 vCPUs (AMD EPYC).", "rev-vdW-DF2 single point of a molecule in the DFT code, with a search for lower electronic states (2 atoms): 8 s on 8 vCPUs (AMD EPYC).", "RPBE single point of a molecule in the DFT code, with a search for lower electronic states (2 atoms): 5 s on 8 vCPUs (AMD EPYC).", "HSE06-D3(BJ) single point of a molecule in the DFT code, with a search for lower electronic states (2 atoms): 11 s on 8 vCPUs (AMD EPYC).", "rev-vdW-DF2 single point, with a search for lower electronic states, 2 runs (82 atoms): 104 to 350 s each on 16 vCPUs (AMD EPYC, AMD EPYC 9755).", "RPBE single point, with a search for lower electronic states, 2 runs (82 atoms): 62 to 160 s each on 16 vCPUs (AMD EPYC, AMD EPYC 9755).", "HSE06-D3(BJ) single point, with a search for lower electronic states, 2 runs (82 atoms): 25 to 26 s each on one H100.", "rev-vdW-DF2 single points on 3 structures in the DFT code, with a search for lower electronic states (84 atoms): 451 s on 16 vCPUs (AMD EPYC).", "RPBE single points on 3 structures in the DFT code, with a search for lower electronic states (84 atoms): 222 s on 16 vCPUs (AMD EPYC).", "HSE06-D3(BJ) single points on 3 structures in the DFT code, with a search for lower electronic states (84 atoms): 71 s on one H200.", "r²SCAN+rVV10 force constants by finite differences in the DFT code, 4 runs (82 to 84 atoms): 520 to 1,062 s each on 16 vCPUs (AMD EPYC).", "r²SCAN+rVV10 force constants by finite differences in the DFT code (2 atoms): 21 s on 8 vCPUs (AMD EPYC).", "ωB97M-V single point, with a search for lower electronic states (82 atoms): 54 s on one H100.", "single points of a molecule or a capped cluster in HSE06-D3(BJ), ωB97M-V, r²SCAN+rVV10, in a triple-zeta basis, in the DFT code, 6 runs (2 to 22 atoms): 4 to 62 s each on 8 vCPUs (AMD EPYC, AMD EPYC 9755)."]}